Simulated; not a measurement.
{"formula": "NiTiSnS3", "space_group": "P2_1/m", "property": "orbital make-up of the electronic states", "method": {"name": "r²SCAN, with Löwdin's projections of the states", "program": "our DFT code", "known_error": "In our tests on 61 crystals, our DFT code and VASP agreed within 0.05 eV on a centre and 1 point on a share nine times in ten, but another choice of orbitals often changes a share by 10 to 60% of itself, and typically moves a centre by 0.1 eV, or by 0.3 for an early metal's d and 0.7 for a metal's p."}, "notes": ["Our DFT code projects the states on free atoms' orbitals, made orthogonal by Löwdin's method, and our own script averages over energy, so counts and shares are approximate.", "A shell's centre is the mean energy of the middle 80% of its filled states, over all its element's atoms, and its marks are the means around their 10% and 90% points. Its count includes its share of the bonds, so a formally empty shell has one too.", "Energies are from the valence-band top, and states are counted down to −12 eV, or −17 for Ti 3d, Sn 5s, Sn 5p and S 3p. A shell may have gaps between its marks, so its centre is a mean and needn't be a level. Weight in a distant band can pull a mark far out, and the centre too.", "The shares of the highest filled and the lowest empty state are means over any states that are degenerate with them. Those within 0.3 eV can differ, since a flatter band nearby can outweigh that state.", "The rest of the states lies in shells that aren't named, such as most elements' outer s, or in no orbital, as between the atoms. Most metals' empty p shells aren't projected on, so their neighbours' counts and shares take in part of that weight.", "These states are calculated without spin–orbit coupling, which would split Sn 5p."], "caution": "The crystal's structure or ground state is in some doubt; see the notes after the results.", "values": {"filled_shells": {"Ni 3d": {"electrons_per_atom": 8.9, "centre_eV": -1.99, "lower_mark_eV": -4.4, "upper_mark_eV": -0.8}, "Ti 3d": {"electrons_per_atom": 2.7, "centre_eV": -3.39, "lower_mark_eV": null, "upper_mark_eV": -0.9}, "Sn 5s": {"electrons_per_atom": 1.9, "centre_eV": -6.38, "lower_mark_eV": -9.4, "upper_mark_eV": -2.1}, "Sn 5p": {"electrons_per_atom": 1.8, "centre_eV": null, "lower_mark_eV": null, "upper_mark_eV": -1.2}, "S 3p": {"electrons_per_atom": 4.6, "centre_eV": -4.09, "lower_mark_eV": -6.5, "upper_mark_eV": -1.5}}, "shares_within_0.3_eV_of_the_valence_band_top_percent": {"Ni 3d": 50, "S 3p": 33, "Ti 3d": 14, "Sn 5p": 1, "the rest": 2}, "shares_within_0.3_eV_of_the_conduction_band_bottom_percent": {"Ti 3d": 65, "S 3p": 11, "Ni 3d": 9, "Sn 5p": 8, "Sn 5s": 1, "the rest": 6}, "shares_of_the_highest_filled_state_percent": {"Ni 3d": 51, "S 3p": 37, "Ti 3d": 11, "the rest": 1}, "shares_of_the_lowest_empty_state_percent": {"Ti 3d": 71, "S 3p": 9, "Ni 3d": 9, "Sn 5p": 3, "Sn 5s": 1, "the rest": 6}}, "structure": {"cell": {"a": 7.473, "b": 3.529, "c": 9.169, "beta": 109.51}, "sites": [["Ni", "2e", 0.0557, 0.25, 0.1178], ["Ti", "2e", 0.6799, 0.25, 0.6569], ["Sn", "2e", 0.1988, 0.25, 0.8214], ["S", "2e", 0.0987, 0.25, 0.3667], ["S", "2e", 0.554, 0.25, 0.366], ["S", "2e", 0.7579, 0.25, 0.9308]], "relaxed_in": "r²SCAN", "starting_structure": "a calculated one from the Alexandria database"}, "ground_state": {"method": "r²SCAN", "program": "our DFT code", "energy_above_hull_meV_per_atom": 96, "magnetic_order": "none"}, "notes_on_the_results": {"notes": ["Part of Sn 5p lies far down, among the s bands, which pull its lower mark down to −12.8 eV, and can pull its centre too, which comes out at −4.74 eV, so neither is given as a value.", "Part of Ti 3d lies far down, among the s bands, which pull its lower mark down to −8.3 eV, so that isn't given as a value.", "The remaining notes are on the crystal's structure and ground state.", "In r²SCAN, a gap as narrow as this crystal's is often half the real one, or less."]}, "run_times": {"this_property": ["Our DFT code, r²SCAN single point with density of states (12 atoms, 128 k-points, 896-point k-mesh for the density of states): 37 s on 16 vCPUs (Intel Xeon)."]}}